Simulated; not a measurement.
{"formula": "LaCo3Si2", "space_group": "Imma", "property": "electric field gradients and quadrupole couplings", "method": {"name": "r²SCAN", "program": "dft", "known_error": "In our tests on 74 crystals, 83 quadrupole couplings of various elements lay typically 10% from the measured ones, and within 25% four times in five, though small ones can be far off."}, "notes": ["The gradients are for atoms at rest. Vzz is the tensor's principal value of largest size. A coupling is the size of eQVzz/h, for the isotope's tabulated quadrupole moment Q (Stone, IAEA, INDC(NDS)-0833, 2021). A site's number counts its element's sites in the structure's order.", "The remaining notes are on the crystal's structure and ground state.", "r²SCAN puts the magnetic metals Cr, Fe and Co too low in energy beside many of their compounds, so one that has been made can seem unstable, most of all where that element is among its competing phases."], "caution": "Some of these results are doubtful; see the notes after them.", "structure": {"cell": {"a": 6.733, "b": 9.351, "c": 5.373}, "sites": [["La", "4e", 0, 0.25, 0.7097], ["Co", "4c", 0.25, 0.25, 0.25], ["Co", "8f", 0.2823, 0, 0], ["Si", "8h", 0, 0.0779, 0.1992]], "relaxed_in": "r²SCAN", "starting_structure": "a calculated one, made by putting other elements into a structure from the Materials Project or the Crystallography Open Database and relaxing it with the learned potential PET-OMat"}, "values": {"sites": {"La": {"Vzz_1e21_V_per_m2": 26.6, "asymmetry": 0.15, "isotope": "139La", "quadrupole_coupling_size_MHz": 133, "highest_NQR_line_MHz": 28.4}, "Co1": {"Vzz_1e21_V_per_m2": 1.85, "asymmetry": 0.53, "Vzz_axis": "along b", "isotope": "59Co", "quadrupole_coupling_size_MHz": 18.8, "highest_NQR_line_MHz": 3.91}, "Co2": {"Vzz_1e21_V_per_m2": 3.41, "asymmetry": 0.88, "Vzz_axis": "at 41° to its shortest bond (to Si)", "isotope": "59Co", "quadrupole_coupling_size_MHz": 34.6, "highest_NQR_line_MHz": 6.8}, "Si": {"Vzz_1e21_V_per_m2": -2.59, "asymmetry": 0.77}}}, "ground_state": {"method": "r²SCAN", "program": "dft", "energy_above_hull_meV_per_atom": 37, "magnetic_order": "none"}, "notes_on_the_results": {"notes": ["By Löwdin's projections, Co1's d orbitals hold 8.02 electrons, and dxy + dx²−y² − (dxz + dyz)/2 − dz² is +0.21, with z along the axis of Vzz; Co2's d orbitals hold 8.01 electrons, and dxy + dx²−y² − (dxz + dyz)/2 − dz² is +0.18, with z along the axis of Vzz. These counts move charge from anions to cations, so they compare only between sites with like neighbours, and to about 0.03 electron. A positive imbalance makes Vzz more positive, but uneven p orbitals, which aren't counted, often outweigh it.", "At La and Si, a coarser mesh of k-points may change the gradient by up to a quarter, or by 0.04 × 10²¹ V/m² where it is small.", "Where the asymmetry is near 1, Vzz's sign and axis say little."]}, "run_times": {"this_property": ["r²SCAN single point with electric field gradients, 2 runs (12 atoms): 15 s (576 k-points) and 22 s (1,152 k-points) on 16 vCPUs (Intel Xeon).", "r²SCAN single point (12 atoms, 576 k-points): 17 s on 16 vCPUs (Intel Xeon).", "Together these used 14 vCPU-minutes."]}}